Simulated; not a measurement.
{"formula": "Ba2Zn3Al5", "space_group": "Ibam", "property": "orbital make-up of the electronic states", "method": {"name": "r²SCAN, with Löwdin's projections of the states", "program": "our DFT code", "known_error": "In our tests on 61 crystals, our DFT code and VASP agreed within 0.05 eV on a centre and 1 point on a share nine times in ten, but another choice of orbitals often changes a share by 10 to 60% of itself, and typically moves a centre by 0.1 eV, or by 0.3 for an early metal's d and 0.7 for a metal's p."}, "notes": ["Our DFT code projects the states on free atoms' orbitals, made orthogonal by Löwdin's method, and our own script averages over energy, so counts and shares are approximate.", "A shell's centre is the mean energy of the middle 80% of its filled states, over all its element's atoms, and its marks are the means around their 10% and 90% points. Its count includes its share of the bonds, so a formally empty shell has one too.", "In our tests against measurement (in arXiv:1505.05245 and arXiv:2007.11150), r²SCAN put the d states of Zn and Cd 1.6 to 3.2 eV too high.", "Energies are from the Fermi level, and states are counted down to −17 eV. A shell may have gaps between its marks, so its centre is a mean and needn't be a level. Weight in a distant band can pull a mark far out, and the centre too.", "Densities of states are of both spins, and are converged to about 5%, except beside narrow peaks and in dips. Those at the Fermi level are averaged over about 0.1 eV, so beside a steep edge they take in its tail.", "The rest of the states lies in shells that aren't named, such as most elements' outer s, or in no orbital, as between the atoms. Most metals' empty p shells aren't projected on, so their neighbours' counts and shares take in part of that weight.", "The empty d shell of Ba is projected on for the shares, and not for the counts.", "The d shell of Ba is wide enough to take in part of the neighbours' states, so its weight at the Fermi level can be too high.", "These states are calculated without spin–orbit coupling, which would split Ba 5p."], "values": {"filled_shells": {"Ba 5p": {"electrons_per_atom": 6.0, "centre_eV": -13.22, "lower_mark_eV": -13.4, "upper_mark_eV": -12.1}, "Zn 3d": {"electrons_per_atom": 10.0, "centre_eV": -7.34, "lower_mark_eV": -7.5, "upper_mark_eV": -7.2}, "Al 3p": {"electrons_per_atom": 2.8, "centre_eV": -2.43, "lower_mark_eV": -7.0, "upper_mark_eV": -0.4}}, "states_at_the_fermi_level_per_eV_per_atom": 0.39, "mean_states_per_eV_per_atom_in_ranges_from_the_fermi_level": {"−1.5 to 0 eV": 0.54, "−0.3 to 0 eV": 0.42, "0 to 0.3 eV": 0.36, "0 to 1.5 eV": 0.28}, "shares_at_the_fermi_level_percent": {"Al 3p": 51, "Ba 5d": 31, "Zn 3d": 1, "the rest": 17}, "states_at_the_fermi_level_per_eV_per_atom_of_its_element": {"Ba 5d": 0.6, "Zn 3d": 0.013, "Al 3p": 0.4}}, "structure": {"cell": {"a": 11.355, "b": 12.629, "c": 6.314}, "sites": [["Ba", "8j", 0.2457, 0.1255, 0], ["Zn", "4a", 0, 0, 0.25], ["Zn", "8j", 0.1345, 0.3793, 0], ["Al", "4b", 0.5, 0, 0.25], ["Al", "8g", 0, 0.2597, 0.25], ["Al", "8j", 0.1264, 0.8744, 0]], "relaxed_in": "r²SCAN", "starting_structure": "a calculated one from the Alexandria database"}, "ground_state": {"method": "r²SCAN", "program": "our DFT code", "energy_above_hull_meV_per_atom": 14, "magnetic_order": "none"}, "notes_on_the_results": {"notes": ["Within 1.5 eV of the Fermi level the density of states, per eV and atom and averaged over about 0.1 eV, is highest (0.66) at −0.80 eV. It stays above half of that from −2.53 to +0.28 eV, which reaches beyond those 1.5 eV. Within 1.5 eV of the Fermi level it is lowest (0.18) at +1.00 eV."]}, "run_times": {"this_property": ["Our DFT code, r²SCAN single point with density of states, 2 runs (20 atoms, 7×7×7 k-mesh, 12×12×12 k-mesh for the density of states): 1.7 min each on 16 vCPUs (AMD EPYC).", "Of these, the runs added for the analysis of the shells (methods run: r²SCAN) used 28 vCPU-minutes.", "Of these, the runs added for the analysis of the Fermi level (methods run: r²SCAN) used 27 vCPU-minutes.", "A calculation may also rest on runs that weren't added for it."]}}